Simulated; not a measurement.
{"formula": "MoO2(OH)2·H2O", "space_group": "Pc", "property": "refractive index and optical absorption", "method": {"name": "r²SCAN+rVV10 by independent particles, moved to HSE06's gap, without excitons, local fields, phonons or spin–orbit coupling", "program": "dft", "known_error": "In our tests on 54 crystals with direct gaps over 1.2 eV, it missed the refractive index measured below the gap by 3% on average, while Abbe numbers were about a quarter too high, and absorption near the edge was often only half the measured."}, "notes": ["Local fields would lower the index and the absorption most for light polarised perpendicular to its layers. In our tests on four layered semiconductors, that index less the one within the layers was 0.2 to 0.6 too high, so a large birefringence may be half the real one, and a small one many times too small or of the wrong sign.", "The onsets share the error of HSE06's gap. In our tests on 25 oxides of early transition metals to which it gave 2 to 4 eV, HSE06 missed the measured gap, mostly an edge of absorption, by 0.4 eV on average, and was usually too wide.", "Coordinates of k are in the reciprocal axes of the conventional cell.", "The remaining notes are on the crystal's structure and ground state.", "The gap in r²SCAN+rVV10 is typically 20 to 30% too narrow, by our tests."], "caution": "The crystal's structure or ground state is in some doubt; see the notes after the results.", "structure": {"cell": {"a": 6.501, "b": 3.972, "c": 7.843, "beta": 103.36}, "sites": [["Mo", "2a", 0, 0.0473, 0], ["O", "2a", 0.0082, 0.479, 0.026], ["O", "2a", 0.2876, 0.037, 0.5986], ["O", "2a", 0.548, 0.4636, 0.1917], ["O", "2a", 0.7117, 0.079, 0.4832], ["O", "2a", 0.9881, 0.005, 0.7777], ["H", "2a", 0.3838, 0.1658, 0.1232], ["H", "2a", 0.4473, 0.3593, 0.7043], ["H", "2a", 0.6128, 0.3681, 0.307], ["H", "2a", 0.6777, 0.2232, 0.5746]], "relaxed_in": "r²SCAN+rVV10", "starting_structure": "a calculated one from the Alexandria database"}, "values": {"refractive_index_at_long_wavelengths": 1.93, "electronic_permittivity": 3.73, "refractive_index_at_589_nm": 1.99, "refractive_index_at_589_nm_by_polarisation": {"at 21° from a": 1.93, "along b": 2.01, "at 34° from c": 2.02}, "birefringence_at_long_wavelengths": 0.083, "birefringence_at_589_nm": 0.093, "abbe_number": 22, "onset_of_direct_absorption_at_1_per_μm_eV": 4.5, "onset_above_band_gap_eV": 0.56, "onset_of_direct_absorption_at_10_per_μm_eV": 4.99, "direct_absorption_at_589_nm_per_μm": 0, "efficiency_of_an_ideal_solar_cell_0.5_μm_thick_by_direct_absorption_percent": 0.0}, "measured": ["Measured on MoO3(H2O)2 (sidwillite, P21/c): refractive index 2.21 (at 589 nm, middle principal value).", "Measured on MoO3(H2O)2 (sidwillite, P21/c): refractive index 1.7 (at 589 nm, least principal value).", "Measured on MoO3(H2O)2 (sidwillite, P21/c): refractive index 2.38 (at 589 nm, greatest principal value)."], "ground_state": {"method": "r²SCAN+rVV10", "program": "dft", "energy_above_hull_meV_per_atom": 50, "magnetic_order": "none"}, "notes_on_the_results": {"notes": ["Every transition is moved up by 1.00 eV, which makes the least direct gap 4.00 eV, as in HSE06. The band gap in HSE06 is 3.94 eV, and without phonons nothing is absorbed between the two.", "The transition across r²SCAN+rVV10's least direct gap, at a point near k = (0.5, 0.05, 0), is forbidden or nearly so: its Kane energy 2|p|²/m is under 0.01 eV. The first transition at that point whose mean Kane energy is 1 eV or more lies 1.24 eV higher.", "Direct absorption that is under 1 per μm, but can still matter in a thick piece, begins at the least direct gap of 4.00 eV.", "Some polarisation reaches 1 per μm at 4.46 eV, and at 4.81 eV all of them do, a spread of 0.35 eV. The first polarisation lies along b and the last along a, 90° apart.", "Up to 11 eV, the mean ε₂, smoothed by 0.1 eV, has peaks of 9.5 at 5.7 eV and 3.4 at 8.8 eV.", "The remaining notes are on the crystal's structure and ground state.", "The crystal lies 50 meV per atom above another structure of this formula, one from the Materials Project in space group P2_1/c."]}, "run_times": {"this_property": ["HSE06 single point with band energies (20 atoms, 50 k-points, bands at 8 k-points): 34 s on 16 vCPUs (Intel Xeon).", "r²SCAN+rVV10 single point with independent-particle optics (20 atoms, 80 k-points, 107 bands, k·p interpolation between the k-points): 98 s on 4 vCPUs (Intel Xeon).", "r²SCAN+rVV10 single point with independent-particle optics (20 atoms, 80 k-points, 1 k-point for the optics, 39 empty bands): 45 s on 4 vCPUs (Intel Xeon).", "Together these used 19 vCPU-minutes."]}}